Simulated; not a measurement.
{"formula": "BaCuAgAs2", "space_group": "I-4m2", "property": "optical response and colour of a metal", "method": {"name": "r²SCAN", "program": "dft", "known_error": "In our tests on 21 metals, its reflectance near 633 nm missed the measured one by 4 percentage points in the median, but by 19 to 28 in copper, TiN and AuAl₂, and in an earlier test by 38 in VN."}, "notes": ["The spectrum is that of independent particles, without local fields or spin–orbit coupling. The free electrons' damping isn't calculated, but taken as 0.1 eV. The transitions between bands are smeared by 0.1 eV, and their lifetimes, which would smooth peaks and dips, are left out.", "r²SCAN puts the filled d bands of Cu and Ag too high, so any transitions from them begin too low, in a true metal by some tenths of an eV.", "The lowest plasmon is taken as the first energy at which ε₁ rises through zero with an ε₂ under 2, or under 5 if that zero is sharp. The strongest peak of energy loss can lie far higher. Over 8 eV ε₁ often grazes zero, so the plasmon can be many eV wide, and another zero could have counted. Its energy hasn't been tested against measurement."], "values": {"unscreened_plasma_energy_of_free_electrons_eV": 2.63, "least_unscreened_plasma_energy_over_polarisations_eV": 2.55, "polarisation_of_plasmon_and_onset": "none, as they are those of the mean ε", "lowest_plasmon_eV": 12.73, "interband_onset_eV": null, "reflectance_percent": {"450 nm": 41, "550 nm": 45, "633 nm": 48, "650 nm": 49}, "permittivity_at_633_nm": {"ε1": 3.8, "ε2": 13}, "dip_in_reflectance": {"wavelength_nm": 410, "reflectance_percent": 32}, "interband_ε2": {"0.5 eV": 13, "0.75 eV": 16, "1 eV": 17, "1.25 eV": 24, "1.5 eV": 16, "2 eV": 12, "3 eV": 8.1, "5 eV": 7.3}, "colour_CIELAB": {"L*": 74, "a*": -3, "b*": 5, "C*": 6}, "sunlight_absorbed_by_an_opaque_piece_percent": 56, "daylight_through_a_10_nm_film_percent": 32, "width_of_hyperbolic_range_eV": 0.0, "absorption_of_a_small_sphere_in_water_um2_per_um3": {"400 to 700 nm": 17, "700 to 1350 nm": 4.1}, "mean_interband_ε2_from_800_to_2500_nm": 18}, "structure": {"cell": {"a": 4.482, "c": 10.948}, "sites": [["Ba", "2a", 0, 0, 0], ["Cu", "2c", 0, 0.5, 0.25], ["Ag", "2d", 0, 0.5, 0.75], ["As", "4e", 0, 0, 0.3762]], "relaxed_in": "r²SCAN", "starting_structure": "a calculated one from the Alexandria database"}, "ground_state": {"method": "r²SCAN", "program": "dft", "energy_above_hull_meV_per_atom": 69, "magnetic_order": "none"}, "notes_on_the_results": {"notes": ["A reflectance is a flat surface's at normal incidence, and the colour is that of its mirror reflection in daylight. They and ε are means over polarisations. The film is free-standing, and the sunlight is AM1.5G. The sphere is far smaller than the wavelength, and a value for a range is a mean over photon energy. The dip is the lowest clear local minimum from 390 to 750 nm, and its place is only rough.", "The crystal is so anisotropic that the film is calculated from the whole tensor of ε, and not from its mean. The film's value is the daylight that passes through flat grains which are much wider than the wavelength, averaged over all their orientations, for unpolarised light that falls face on. A single crystal 10 nm thick would pass 30 to 35%, depending on its orientation. A film whose grains are far smaller than its thickness would pass 33%, by Bruggeman's effective medium. We haven't tested either model of the grains against a measured film, and grains of a size between them can give a value outside both.", "The free electrons' plasma energy is 2.63 eV (2.6 across c and 2.8 along c). The mean ε₁ first rises through zero at 0.49 eV, but with an ε₂ of 18 that is too damped to count as a plasmon. The lowest zero that is sharp, or has little loss, is the plasmon at 12.73 eV. By axis, the lowest plasmons are: none under 8 eV (a zero at 0.65 eV is too damped) across c and 2.90 eV (a zero at 0.37 eV is too damped) along c.", "Up to 8 eV, the mean ε₂ of the transitions between bands has local peaks of 25 at 1.2 eV and 11 at 4.1 eV. It is already over 1 at 0.3 eV, the lowest energy that is looked at, so no onset is given. A clear window, in which it stays under 1 just above the plasmon, is looked for only where the plasmon lies under 5 eV.", "At 633 nm, by axis, ε is 11 + 11i across c and −11 + 16i along c. Depending on the polarisation, it reflects 39% across c and 66% along c, a contrast of 27 points.", "Between 0.5 and 5 eV, a small sphere of it in water absorbs with its most prominent peak at 2.76 eV, where its cross-section for each volume is 32 μm² per μm³ and ε is −2.6 + 4.5i for the polarisation that absorbs most. By 5 eV that cross-section has risen further, to 61. The sphere's plasmon needs ε₁ near −3.5 and a small ε₂.", "From 1.27 eV to 2.89 eV, ε₁ is negative for one polarisation and positive for another, and that is the widest of several such stretches. But to count as hyperbolic it has to be larger in size than ε₂ in both, and no such range is 0.05 eV wide. Within that stretch it comes nearest at 2.41 eV, where ε is 9.3 + 13i across c and −7.9 + 10i along c."]}, "run_times": {"this_property": ["r²SCAN single point with independent-particle optics (5 atoms, 512 k-points, 77 bands, k·p interpolation between the k-points): 43 s on 4 vCPUs (AMD EPYC)."]}}